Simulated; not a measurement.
{"formula": "Zr6IrSn", "space_group": "Pm-3", "property": "optical response and colour of a metal", "method": {"name": "r²SCAN", "program": "dft", "known_error": "In our tests on 21 metals, its reflectance near 633 nm missed the measured one by 4 percentage points in the median, but by 19 to 28 in copper, TiN and AuAl₂, and in an earlier test by 38 in VN."}, "notes": ["The spectrum is that of independent particles, without local fields or spin–orbit coupling. The free electrons' damping isn't calculated, but taken as 0.1 eV. The transitions between bands are smeared by 0.1 eV, and their lifetimes, which would smooth peaks and dips, are left out.", "A reflectance is a flat surface's at normal incidence, and the colour is that of its mirror reflection in daylight. They and ε are means over polarisations. The film is free-standing and has that mean ε, and the sunlight is AM1.5G. The sphere is far smaller than the wavelength, and a value for a range is a mean over photon energy.", "These are the figures of the magnetic order that is given, and can change much with that order. The plasma energy and colour can be far off if the moments are false.", "The lowest plasmon is taken as the first energy at which ε₁ rises through zero with an ε₂ under 2, or under 5 if that zero is sharp. The strongest peak of energy loss can lie far higher. Over 8 eV ε₁ often grazes zero, so the plasmon can be many eV wide, and another zero could have counted. Its energy hasn't been tested against measurement."], "caution": "The crystal's structure or ground state is in some doubt; see the notes after the results.", "structure": {"cell": {"a": 5.512}, "sites": [["Zr", "6f", 0.2393, 0, 0.5], ["Ir", "1a", 0, 0, 0], ["Sn", "1b", 0.5, 0.5, 0.5]], "relaxed_in": "r²SCAN", "starting_structure": "a calculated one from the Alexandria database"}, "values": {"unscreened_plasma_energy_of_free_electrons_eV": 3.19, "lowest_plasmon_eV": 16.65, "interband_onset_eV": null, "reflectance_percent": {"450 nm": 60, "550 nm": 63, "633 nm": 70, "650 nm": 69}, "permittivity_at_633_nm": {"ε1": -15, "ε2": 30}, "interband_ε2": {"0.5 eV": 71, "0.75 eV": 55, "1 eV": 42, "1.25 eV": 39, "1.5 eV": 47, "2 eV": 27, "3 eV": 11, "5 eV": 8.6}, "plasmonic_quality_−ε1/ε2_at_633_nm": 0.51, "colour_CIELAB": {"L*": 84, "a*": 4, "b*": 4, "C*": 6}, "sunlight_absorbed_by_an_opaque_piece_percent": 35, "daylight_through_a_10_nm_film_percent": 20, "absorption_of_a_small_sphere_in_water_um2_per_um3": {"400 to 700 nm": 15, "700 to 1350 nm": 3.3}, "mean_interband_ε2_from_800_to_2500_nm": 48}, "ground_state": {"method": "r²SCAN", "program": "dft", "energy_above_hull_meV_per_atom": 74, "magnetic_order": "ferromagnetic", "kind_of_order_is_decided_in_this_method": false}, "notes_on_the_results": {"notes": ["The mean ε₁ first rises through zero at 1.04 eV, but with an ε₂ of 42 that is too damped to count as a plasmon. The lowest zero that is sharp, or has little loss, is the plasmon at 16.65 eV.", "Up to 8 eV, the mean ε₂ of the transitions between bands has a local peak of 9.1 at 6.0 eV. It is already over 1 at 0.3 eV, the lowest energy that is looked at, so no onset is given. A clear window, in which it stays under 1 just above the plasmon, is looked for only where the plasmon lies under 5 eV.", "The absorption of a small sphere of it in water has no strong, clear peak between 0.5 and 5 eV, but rises to 60 μm² per μm³ by 5 eV. The sphere's plasmon needs ε₁ near −3.5 and a small ε₂.", "The remaining notes are on the crystal's structure and ground state.", "The magnetic order is undecided, since the lowest states are too close to rank with confidence. DFT often gives a metal weak moments that the real one lacks, so this one's may not be real."]}, "run_times": {"this_property": ["r²SCAN single point with independent-particle optics (8 atoms, 9×9×9 k-mesh, 137 bands, k·p interpolation between the k-points, spin-polarised): 1.9 min on 4 vCPUs (Intel Xeon)."]}}